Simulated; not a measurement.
{"formula": "SrPt", "space_group": "Pnma", "property": "Bader charges", "method": {"name": "r²SCAN, with Bader's analysis of the density", "program": "our DFT code", "known_error": "In our tests on over 100 crystals, our DFT code's and VASP's mean charges of an element differed by 0.01 e in the median, and by about 0.3 e at most, in perchlorates, where our DFT code's match a calculation with all the electrons."}, "notes": ["A Bader charge is not an oxidation state: in a salt it's usually smaller, and in an alloy it also counts how the atoms share the space.", "Our own script averages the atoms' charges, and gives any maximum of the density on a bond between two like atoms of a non-metal or metalloid to those atoms.", "Electrons between the atoms, as in an electride, count as an atom's unless the density has a maximum there.", "The values leave out spin–orbit coupling."], "caution": "The crystal's structure or ground state is in some doubt; see the notes after the results.", "structure": {"cell": {"a": 7.938, "b": 4.492, "c": 5.929}, "sites": [["Sr", "4c", 0.1808, 0.25, 0.1257], ["Pt", "4c", 0.0364, 0.25, 0.6246]], "relaxed_in": "r²SCAN", "starting_structure": "a calculated one from the Alexandria database"}, "values": {"mean_charges_e": {"Sr": 1.36, "Pt": -1.36}, "mean_basin_volumes_Å3": {"Sr": 19.5, "Pt": 33.3}}, "ground_state": {"method": "r²SCAN", "program": "our DFT code", "energy_above_hull_meV_per_atom": 41, "magnetic_order": "none"}, "notes_on_the_results": {"notes": ["The remaining notes are on the crystal's structure and ground state.", "The crystal lies 41 meV per atom above another structure of this formula, one built by analogy with a form of BaPt, in space group P6_3/mmc.", "The ground state's bands, in r²SCAN, touch or overlap only slightly, and that functional can close a real gap."]}, "run_times": {"this_property": ["Our DFT code, r²SCAN single point with Bader charges (8 atoms, 450 k-points): 22 s on 4 vCPUs (Intel Xeon)."]}}